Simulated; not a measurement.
{"formula": "LiCu(SO4)(OH)", "space_group": "P2_1/m", "property": "electric field gradients and quadrupole couplings", "method": {"name": "r²SCAN+U (U = 3 eV on Cu)", "program": "dft", "known_error": "In our tests on 74 crystals, none a known magnet or with a U, 83 quadrupole couplings lay typically 10% from the measured ones, but small ones can be far off, and in four salts with nearly degenerate d orbitals Fe's Mössbauer splittings were mostly 1.6 to 3 times too large."}, "notes": ["The gradients are for atoms at rest. Vzz is the tensor's principal value of largest size. A coupling is the size of eQVzz/h, for the isotope's tabulated quadrupole moment Q (Stone, IAEA, INDC(NDS)-0833, 2021). A site's number counts its element's sites in the structure's order.", "The gradients are those of the magnetic state, whose order, uneven filling of the orbitals or slight distortion can give a site a gradient or an asymmetry that the structure's symmetry forbids. Where it makes a site's atoms differ, the largest is given. An NQR line leaves out the hyperfine field of that order, which would split it.", "Our tests had no ²H. Where water or a CH₃, NH₃ or NH₄ group turns, a measured coupling is an average, and can be far smaller.", "The remaining notes are on the crystal's structure and ground state.", "In our tests on ten oxides and oxychlorides of divalent Cu, the gap in r²SCAN with a U missed measured ones by 0.4 eV on average, and was from 1.0 too narrow to 0.4 too wide.", "r²SCAN+U can choose the wrong magnetic order, or give one to a crystal that really has none."], "caution": "Some of these results are doubtful; see the notes after them.", "structure": {"cell": {"a": 4.593, "b": 5.723, "c": 7.642, "beta": 95.89}, "sites": [["Li", "2e", 0.2173, 0.25, 0.3403], ["Cu", "2a", 0, 0, 0], ["H", "2e", 0.6896, 0.25, 0.1633], ["S", "2e", 0.4285, 0.25, 0.7451], ["O", "2e", 0.2269, 0.25, 0.586], ["O", "2e", 0.2532, 0.25, 0.9054], ["O", "2e", 0.8952, 0.25, 0.1463], ["O", "4f", 0.3897, 0.5375, 0.238]], "relaxed_in": "r²SCAN+U (U = 3 eV on Cu)", "starting_structure": "a calculated one from the Alexandria database"}, "values": {"sites": {"Li": {"Vzz_1e21_V_per_m2": -0.133, "asymmetry": 0.8, "isotope": "7Li", "quadrupole_coupling_size_MHz": 0.128, "highest_NQR_line_MHz": 0.071}, "Cu": {"Vzz_1e21_V_per_m2": -16.5, "asymmetry": 0.47, "Vzz_axis": "at 86° to its shortest bond (to O)", "isotope": "63Cu", "quadrupole_coupling_size_MHz": 88.0, "highest_NQR_line_MHz": 45.6}, "H": {"Vzz_1e21_V_per_m2": 4.15, "asymmetry": 0.01, "isotope": "2H", "quadrupole_coupling_size_MHz": 0.286, "highest_NQR_line_MHz": 0.216}, "S": {"Vzz_1e21_V_per_m2": 3.18, "asymmetry": 0.33, "isotope": "33S", "quadrupole_coupling_size_MHz": 5.34, "highest_NQR_line_MHz": 2.72}, "O1": {"Vzz_1e21_V_per_m2": 13.1, "asymmetry": 0.08, "isotope": "17O", "quadrupole_coupling_size_MHz": 8.13, "highest_NQR_line_MHz": 2.44}, "O2": {"Vzz_1e21_V_per_m2": 14.5, "asymmetry": 0.41, "isotope": "17O", "quadrupole_coupling_size_MHz": 8.95, "highest_NQR_line_MHz": 2.6}, "O3": {"Vzz_1e21_V_per_m2": 9.88, "asymmetry": 0.43, "isotope": "17O", "quadrupole_coupling_size_MHz": 6.11, "highest_NQR_line_MHz": 1.77}, "O4": {"Vzz_1e21_V_per_m2": 13.6, "asymmetry": 0.05, "isotope": "17O", "quadrupole_coupling_size_MHz": 8.43, "highest_NQR_line_MHz": 2.53}}}, "ground_state": {"method": "r²SCAN+U", "program": "dft", "energy_above_hull_meV_per_atom": 9, "magnetic_order": "ferromagnetic", "kind_of_order_is_decided_in_this_method": false}, "notes_on_the_results": {"notes": ["By Löwdin's projections, Cu's d orbitals hold 9.24 electrons, and dxy + dx²−y² − (dxz + dyz)/2 − dz² is −0.65, with z along the axis of Vzz. These counts move charge from anions to cations, so they compare only between sites with like neighbours, and to about 0.03 electron. A positive imbalance makes Vzz more positive, but uneven p orbitals, which aren't counted, often outweigh it.", "Where the asymmetry is near 1, Vzz's sign and axis say little.", "The remaining notes are on the crystal's structure and ground state.", "The magnetic order is undecided, since the lowest states are too close to rank with confidence.", "The electrons with a U may settle in several states, and this is the lowest that a search found in this cell."]}, "run_times": {"this_property": ["r²SCAN+U single point with electric field gradients (18 atoms, 192 k-points, spin-polarised): 42 s on 16 vCPUs (Intel Xeon).", "r²SCAN+U single point (18 atoms, 192 k-points, spin-polarised): 40 s on 16 vCPUs (Intel Xeon).", "Together these used 22 vCPU-minutes."]}}